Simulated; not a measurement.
{"formula": "Sb2OTe2", "space_group": "C2/m", "property": "relaxed structure and formation energy", "method": {"name": "r²SCAN+rVV10", "program": "our DFT code", "known_error": "On layered crystals in our tests, it missed measured formation enthalpies by 0.08 eV per atom and volumes by 1.9% on average. Its competing phases and elements may have used any of our builds. Put on one zero, their energies agreed within 0.13 meV per atom in nine of ten, but about one magnetic run in fifty ended in another state."}, "notes": ["A learned potential took the relaxation's first steps, and DFT finished it. No distortion of lower symmetry was looked for, except any that an order of spins or orbitals brings, so the crystal may be unstable against one.", "The values with spin–orbit coupling rest on a further run, with no atom moved. All the others leave it out. In our tests on six compounds, our DFT code and VASP differed by 0.01 eV per atom on average in the coupling's effect on the formation energy.", "The hull is built from a list of measured and predicted phases of these elements, in the same method. Most of those were relaxed by a learned potential and then loosely by DFT, which in a few left the potential's cell as it was.", "A label such as Sb1 counts that element's sites, in the structure's order.", "The formation energy is relative to rhombohedral Sb, O₂ molecules and trigonal Te.", "Our list of phases has no other structure of this formula, so none was compared.", "Its two gaps alone don't show whether spin–orbit coupling has inverted the bands.", "Without spin–orbit coupling, a narrow gap in r²SCAN+rVV10 of a compound of Sb, Te, Hg or Tl can be too wide as well as too narrow."], "caution": "Some of these results are doubtful; see the notes after them.", "values": {"formation_energy_eV_per_atom": -0.518, "energy_above_hull_meV_per_atom": 50, "cohesive_energy_eV_per_atom": 3.21, "band_gap_eV": 0.19, "gap_is_direct": false, "least_direct_gap_eV": 0.29, "density_g_per_cm3": 6.17, "volume_Å3_per_atom": 27.71, "magnetic_order": "none", "formation_energy_with_spin_orbit_eV_per_atom": -0.507, "band_gap_with_spin_orbit_eV": 0.16, "least_direct_gap_with_spin_orbit_eV": 0.26, "dimensions_of_bonding": 2, "is_polar": false, "nearest_neighbours_Å": {"Sb–O": 2.01, "Sb–Te": 2.8}, "neighbours": {"Sb1": "5 Te (1 at 2.80, 2 at 3.03 and 2 at 3.15 Å) [SbTe₅ square pyramid]", "Sb2": "3 O (1 at 2.01 and 2 at 2.21 Å) and 1 Te at 2.85 Å [SbO₃Te, all to one side, with angles of 74, 87, 99 and 146°]", "O": "3 Sb (1 at 2.01 and 2 at 2.21 Å)", "Te1": "3 Sb (1 at 2.80 and 2 at 3.15 Å)", "Te2": "3 Sb (1 at 2.85 and 2 at 3.03 Å)"}, "shortest_distances_of_other_pairs_Å": {"Sb–Sb": 3.38}, "lowest_mixture_of_other_formulas": [{"formula": "Sb2Te3", "space_group": "R-3m", "share_of_atoms": 0.667, "formation_energy_eV_per_atom": -0.128, "structure_is_from": "the Materials Project"}, {"formula": "Sb2O3", "space_group": "Pccn", "share_of_atoms": 0.333, "formation_energy_eV_per_atom": -1.449, "structure_is_from": "the Materials Project"}], "energy_above_that_mixture_meV_per_atom": 50}, "structure": {"cell": {"a": 12.039, "b": 4.227, "c": 11.207, "beta": 103.61}, "sites": [["Sb", "4i", 0.1138, 0, 0.3781], ["Sb", "4i", 0.2087, 0, 0.8801], ["O", "4i", 0.2591, 0, 0.0641], ["Te", "4i", 0.351, 0, 0.4078], ["Te", "4i", 0.4268, 0, 0.8213]], "relaxed_in": "r²SCAN+rVV10", "before_relaxation": {"source": "a guess, made by putting other elements into another crystal's structure, and relaxing or resizing it with learned potentials", "space_group": "C2/m", "cell": {"a": 12.239, "b": 4.248, "c": 11.217, "beta": 101.56}, "sites": [["Sb", "4i", 0.1202, 0, 0.3821], ["Sb", "4i", 0.2086, 0, 0.8814], ["O", "4i", 0.2634, 0, 0.0635], ["Te", "4i", 0.3537, 0, 0.4056], ["Te", "4i", 0.4216, 0, 0.8159]]}}, "notes_on_the_results": {"notes": ["With a gap as narrow as this crystal's, r²SCAN+rVV10 can put the wrong valley lowest, as it does in Ge.", "Through its 5 Te, Sb1 shares edges with 4 Sb, and corners with 2 Sb (Sb–Te–Sb 100°). Through its 3 O and 1 Te, Sb2 shares edges with 2 Sb, and corners with 4 Sb (Sb–O/Te–Sb 100 to 146°).", "The strongest bonds, judged by their lengths, form layers, and the shortest contact between those is Te–Te at 3.70 Å.", "The Sb₂O₃ in the mixture lies 4 meV per atom below its usual form, which is in space group Fd-3m (COD 9007609).", "No moments survive from a start with parallel spins.", "The band gap is indirect, from a point near k = (1, 0.1, 0) to a point near k = (1, 0.2, −0.5). The least direct gap lies at a point near k = (1, 0.12, 0). Here k is in the reciprocal axes of the conventional cell."]}, "run_times": {"relaxation_and_ground_state": ["The learned potential PET-MAD, first guess at the structure, which DFT may not use (10 atoms): 15 s on 4 vCPUs (AMD EPYC).", "Our DFT code, r²SCAN+rVV10 single point, 4 runs (10 atoms): from 11 s (48 k-points, light settings) to 16 s (48 k-points, spin-polarised, light settings) on 4 vCPUs (AMD EPYC), summing to 53 s.", "Our DFT code, r²SCAN+rVV10 relaxation, 2 runs (10 atoms): 10 s (150 k-points, 2 steps) and 17 s (80 k-points, 10 steps) on 16 vCPUs (AMD EPYC).", "Our DFT code, r²SCAN+rVV10 single point with band energies, 2 runs (10 atoms, 96 k-points): 9 s (bands at 51 k-points) and 17 s (bands at 159 k-points) on 16 vCPUs (AMD EPYC).", "Our DFT code, r²SCAN+rVV10+SOC single point with band energies, 2 runs (10 atoms, 48 k-points): 12 s (bands at 14 k-points) and 33 s (with a search for the band edges over many further k-points) on 16 vCPUs (AMD EPYC).", "Together these used 31 vCPU-minutes."]}}